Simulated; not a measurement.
{"formula": "Mn3N4", "space_group": "Pnma", "property": "orbital make-up of the electronic states", "method": {"name": "r²SCAN, with Löwdin's projections of the states", "program": "our DFT code", "known_error": "In our tests on 61 crystals, our DFT code and VASP agreed within 0.05 eV on a centre and 1 point on a share nine times in ten, but another choice of orbitals often changes a share by 10 to 60% of itself, and typically moves a centre by 0.1 eV, or by 0.3 for an early metal's d and 0.7 for a metal's p."}, "notes": ["Our DFT code projects the states on free atoms' orbitals, made orthogonal by Löwdin's method, and our own script averages over energy, so counts and shares are approximate.", "A shell's centre is the mean energy of the middle 80% of its filled states, over all its element's atoms, and its marks are the means around their 10% and 90% points. Its count includes its share of the bonds, so a formally empty shell has one too.", "What a shell has below the lowest energy that is counted, as in the 2s bands of N, O and F, is left out, so its count can be short.", "Energies are from the Fermi level, and states are counted down to −12 eV. A shell may have gaps between its marks, so its centre is a mean and needn't be a level. Weight in a distant band can pull a mark far out, and the centre too.", "Densities of states are of both spins, and are converged to about 5%, except beside narrow peaks and in dips. Those at the Fermi level are averaged over about 0.1 eV, so beside a steep edge they take in its tail.", "The rest of the states lies in shells that aren't named, such as most elements' outer s, or in no orbital, as between the atoms. Most metals' empty p shells aren't projected on, so their neighbours' counts and shares take in part of that weight.", "The remaining notes are on the crystal's structure and ground state.", "r²SCAN can give a metal moments that are too large, or that the real one lacks, and can choose the wrong order."], "structure": {"cell": {"a": 9.836, "b": 5.701, "c": 4.769}, "sites": [["Mn", "4a", 0, 0, 0], ["Mn", "4c", 0.0929, 0.25, 0.4203], ["Mn", "4c", 0.2629, 0.25, 0.9928], ["N", "4c", 0.0884, 0.25, 0.7992], ["N", "4c", 0.4292, 0.25, 0.243], ["N", "8d", 0.1675, 0.0066, 0.2381]], "relaxed_in": "r²SCAN", "starting_structure": "a calculated one from the Materials Project"}, "values": {"filled_shells": {"Mn 3d": {"electrons_per_atom": 5.1, "centre_eV": -3.77, "lower_mark_eV": -6.4, "upper_mark_eV": -1.3}, "N 2p": {"electrons_per_atom": 4.1, "centre_eV": -4.34, "lower_mark_eV": -6.7, "upper_mark_eV": -1.7}}, "states_at_the_fermi_level_per_eV_per_atom": 0.19, "mean_states_per_eV_per_atom_in_ranges_from_the_fermi_level": {"−1.5 to 0 eV": 0.3, "−0.3 to 0 eV": 0.19, "0 to 0.3 eV": 0.2, "0 to 1.5 eV": 0.47}, "shares_at_the_fermi_level_percent": {"Mn 3d": 72, "N 2p": 22, "the rest": 6}, "states_at_the_fermi_level_per_eV_per_atom_of_its_element": {"Mn 3d": 0.33, "N 2p": 0.074}}, "ground_state": {"method": "r²SCAN", "program": "our DFT code", "energy_above_hull_meV_per_atom": 185, "magnetic_order": "antiferromagnetic"}, "notes_on_the_results": {"notes": ["Within 1.5 eV of the Fermi level the density of states, per eV and atom and averaged over about 0.1 eV, is highest (0.71) at +1.40 eV. Within 1.5 eV of the Fermi level it is lowest (0.18) at +0.10 eV."]}, "run_times": {"this_property": ["Our DFT code, r²SCAN single point with density of states (28 atoms, 192 k-points, 1,176-point k-mesh for the density of states, spin-polarised): 4.3 min on 16 vCPUs (AMD EPYC)."]}}